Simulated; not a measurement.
{"formula": "Sr2Pt2Ge", "space_group": "Fdd2", "property": "electric field gradients and quadrupole couplings", "method": {"name": "r²SCAN", "program": "dft", "known_error": "These runs use's own PAW data, which differ from the ground state's."}, "notes": ["The gradients are for atoms at rest. Vzz is the tensor's principal value of largest size. A coupling is the size of eQVzz/h, for the isotope's tabulated quadrupole moment Q (Stone, IAEA, INDC(NDS)-0833, 2021).", "Spin–orbit coupling is left out, which can move the gradients at and beside Pt. In our tests it moved some heavy elements' by next to nothing, and Bi's in Bi₂Se₃ by over half.", "We haven't compared a gradient at Pt with measurement, so the known error doesn't cover it."], "caution": "Some of these results are doubtful; see the notes after them.", "values": {"sites": {"Sr": {"Vzz_1e21_V_per_m2": -7.82, "asymmetry": 0.99, "isotope": "87Sr", "quadrupole_coupling_size_MHz": 57.6, "highest_NQR_line_MHz": 8.79}, "Pt": {"Vzz_1e21_V_per_m2": 31.0, "asymmetry": 0.66, "Vzz_axis": "at 78° to its shortest bond (to Ge)"}, "Ge": {"Vzz_1e21_V_per_m2": -4.01, "asymmetry": 0.42, "isotope": "73Ge", "quadrupole_coupling_size_MHz": 19.0, "highest_NQR_line_MHz": 3.12}}}, "structure": {"cell": {"a": 10.074, "b": 15.968, "c": 5.889}, "sites": [["Sr", "16b", 0.0831, 0.203, 0], ["Pt", "16b", 0.0913, 0.1269, 0.4989], ["Ge", "8a", 0, 0, 0.2857]], "relaxed_in": "r²SCAN", "starting_structure": "a guess, made by putting other elements into another crystal's structure, and relaxing or resizing it with learned potentials"}, "ground_state": {"method": "r²SCAN", "program": "dft", "energy_above_hull_meV_per_atom": 18, "magnetic_order": "none"}, "notes_on_the_results": {"notes": ["By Löwdin's projections in the DFT code, Pt's d orbitals hold 9.08 electrons, and dxy + dx²−y² − (dxz + dyz)/2 − dz² is −0.13, with z along the axis of Vzz. These counts move charge from anions to cations, so they compare only between sites with like neighbours, and to about 0.03 electron. A positive imbalance makes Vzz more positive, but uneven p orbitals, which aren't counted, often outweigh it.", "The gradient at Pt is what is left of large parts that cancel.", "At Sr and Ge, a coarser mesh of k-points may change the gradient by up to a quarter, or by 0.04 × 10²¹ V/m² where it is small.", "Where the asymmetry is near 1, Vzz's sign and axis say little."]}, "run_times": {"this_property": ["r²SCAN single point with electric field gradients (10 atoms, 1,728 k-points): 5.4 min on 4 vCPUs (Intel Xeon).", "r²SCAN single point with electric field gradients on a coarser k-mesh as a check (10 atoms, 768 k-points): 1.9 min on 4 vCPUs (Intel Xeon).", "r²SCAN single point (10 atoms, 448 k-points): 65 s on 4 vCPUs (AMD EPYC).", "Together these used 34 vCPU-minutes."]}}